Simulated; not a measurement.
{"formula": "CsBrCl", "space_group": "I4/mmm", "property": "spin–orbit splittings at the band edges", "method": {"name": "r²SCAN with spin–orbit coupling", "program": "dft", "known_error": "In our tests on 11 semiconductors with no atom heavier than tellurium, r²SCAN's split-off energies were typically 5% under the measured ones (in Carrier and Wei, arXiv:cond-mat/0403409), while its gaps are usually too narrow, and its spin splittings have had only one test against measurement (Sakano et al., arXiv:1205.3005)."}, "notes": ["The bands, and so the gap, were made self-consistent with spin–orbit coupling, with no atom moved.", "The crystal has an inversion, which with time reversal keeps every level twofold, so no band's spins are split.", "Coordinates of k are in the reciprocal axes of the conventional cell.", "The remaining notes are on the crystal's structure and ground state.", "The gap of a halide in r²SCAN+rVV10 is typically 25 to 35% too narrow, by our tests."], "values": {"r²SCAN_gap_without_the_coupling_eV": 2.66, "r²SCAN_gap_with_the_coupling_eV": 2.65, "valence_top_at": "zone-boundary point k = (0, 0, 1)", "conduction_bottom_at": "zone-boundary point k = (0, 0, 1)", "valence_spin_splitting_meV": 0, "valence_spin_splitting_coefficient_α_eV_Å": 0, "conduction_spin_splitting_meV": 0, "conduction_spin_splitting_coefficient_α_eV_Å": 0}, "structure": {"cell": {"a": 4.718, "c": 21.381}, "sites": [["Cs", "4e", 0, 0, 0.1513], ["Br", "4e", 0, 0, 0.4427], ["Cl", "4e", 0, 0, 0.3108]], "relaxed_in": "r²SCAN+rVV10", "starting_structure": "a calculated one from the Alexandria database"}, "ground_state": {"method": "r²SCAN+rVV10", "program": "dft", "energy_above_hull_meV_per_atom": 25, "magnetic_order": "none"}, "notes_on_the_results": {"notes": ["Without the coupling, the valence edge at the zone-boundary point k = (0, 0, 1) has three levels within 120 meV. With it, the second pair of levels there lies 27 meV lower than the first, and the third 239 meV lower. The closest fit to one threefold level has a split-off energy of 210 meV. That doesn't count as a value, since the fit misses one of the levels by 34 meV.", "Without the coupling, the conduction edge isn't a threefold level that lies clear of the other bands, so it gets no split-off energy.", "The remaining notes are on the crystal's structure and ground state.", "The crystal's relaxation began in space group C2/m with 6 atoms in the primitive cell, and ended within 0.03 Å of the higher symmetry of space group I4/mmm."]}, "run_times": {"this_property": ["r²SCAN single point, 2 runs (6 atoms): 6 s (48 k-points) and 9 s (160 k-points) on 4 vCPUs (AMD EPYC).", "r²SCAN single point with band energies, 3 runs (6 atoms, 48 k-points): from 7 s (bands at 15 k-points) to 13 s (bands at 104 k-points) on 4 vCPUs (AMD EPYC), summing to 29 s.", "r²SCAN+SOC single point with band energies (6 atoms, 48 k-points, with a search for the band edges over many further k-points): 10 s on 16 vCPUs (AMD EPYC).", "Together these used 5.6 vCPU-minutes."]}}